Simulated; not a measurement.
{"formula": "BaNbO(IO3)5", "space_group": "Cc", "property": "spin–orbit splittings at the band edges", "method": {"name": "r²SCAN with spin–orbit coupling", "program": "dft", "known_error": "In our tests on 11 semiconductors with no atom heavier than tellurium, r²SCAN's split-off energies were typically 5% under the measured ones (in Carrier and Wei, arXiv:cond-mat/0403409), while its gaps are usually too narrow, and its spin splittings have had only one test against measurement (Sakano et al., arXiv:1205.3005)."}, "notes": ["The bands, and so the gap, were made self-consistent with spin–orbit coupling, with no atom moved.", "Coordinates of k are in the reciprocal axes of the conventional cell.", "The remaining notes are on the crystal's structure and ground state.", "In a wide-gap oxide of Ti, V, Nb, Ta, Mo or W, the gap in r²SCAN is typically 0 to 15% below the measured edge of absorption, by our tests."], "structure": {"cell": {"a": 14.063, "b": 7.515, "c": 14.913, "beta": 112.68}, "sites": [["Ba", "4a", -0.0006, 0.1449, -0.0001], ["Nb", "4a", 0.188, 0.472, 0.9095], ["I", "4a", 0.0381, 0.3279, 0.6674], ["I", "4a", 0.0526, 0.1569, 0.2804], ["I", "4a", 0.2553, 0.1524, 0.5734], ["I", "4a", 0.2953, 0.2955, 0.2255], ["I", "4a", 0.3488, 0.1269, 0.8843], ["O", "4a", 0.0244, 0.0926, 0.6449], ["O", "4a", 0.0656, 0.366, 0.3544], ["O", "4a", 0.1107, 0.2981, 0.8011], ["O", "4a", 0.1239, 0.1116, 0.4966], ["O", "4a", 0.1543, 0.3639, 0.9959], ["O", "4a", 0.2039, 0.3872, 0.2748], ["O", "4a", 0.214, 0.1074, 0.1671], ["O", "4a", 0.2368, 0.2898, 0.664], ["O", "4a", 0.2481, 0.0201, 0.9083], ["O", "4a", 0.2773, 0.3371, 0.4945], ["O", "4a", 0.325, 0.3568, 0.9242], ["O", "4a", 0.3789, 0.1885, 0.3373], ["O", "4a", 0.412, 0.1331, 0.1678], ["O", "4a", 0.453, 0.4401, 0.8123], ["O", "4a", 0.4576, 0.0668, 0.9925], ["O", "4a", 0.4788, 0.2376, 0.6659]], "relaxed_in": "r²SCAN", "starting_structure": "a measured one from the Crystallography Open Database"}, "values": {"r²SCAN_gap_without_the_coupling_eV": 3.34, "r²SCAN_gap_with_the_coupling_eV": 3.3, "valence_top_at": "zone-boundary point k = (1, 0, 0)", "conduction_bottom_at": "near k = (0, 0.42, 0)", "valence_spin_splitting_meV": 0, "valence_spin_splitting_coefficient_α_eV_Å": "under 0.05", "conduction_spin_splitting_meV": 32}, "measured": ["Measured: band gap 3.64 eV."], "ground_state": {"method": "r²SCAN", "program": "dft", "energy_above_hull_meV_per_atom": 0, "magnetic_order": "none"}, "notes_on_the_results": {"notes": ["Without the coupling, neither edge is a threefold level that lies clear of the other bands, so no split-off energy is given.", "Spins at the valence edge: the band's two branches lie within 1 meV of each other. Near the zone-boundary point k = (1, 0, 0) they have no splitting that is linear in k, or one with a coefficient under 0.05 eV Å. The fit gives about 0.020, which is too small to be resolved here.", "Spins at the conduction edge: the band's two branches lie 32 meV apart, with their spins roughly along [1 0 3]. The edge is a valley away from the k-points at which time reversal makes them meet, so it has no linear coefficient. Of such points the band comes nearest to the edge at the zone-boundary point k = (0.5, 0.5, −0.5), 17 meV higher, near which its branches part by 2αk, with α of 0.17 eV Å roughly along [1 3 0] and 0.05 across it."]}, "run_times": {"this_property": ["r²SCAN+SOC single point with band energies (46 atoms, 15 k-points, with a search for the band edges over many further k-points): 6.2 min on 16 vCPUs (AMD EPYC)."]}}